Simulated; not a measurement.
{"formula": "BeS", "space_group": "R3m", "property": "point defect", "of": {"defect": "interstitial Li"}, "method": {"name": "HSE06 supercell at one k-point, with the atoms held where r²SCAN left them after a search in PBEsol, and corrected for its size", "program": "VASP 6.6.1, with our DFT code for the band gap and the permittivities, and pydefect 0.10.1 for the correction", "known_error": "This sort of defect wasn't checked systematically, but donors' levels deeper than 0.1 eV were 0.3 eV from measured ones on average, and anion vacancies' 0.5 eV."}, "notes": ["Charges from +1 to −1 were calculated, in a supercell of 640 atoms whose images lie 13.8 Å apart. There, at one mean-value k-point, away from Γ, VASP relaxed eight defect structures with PBEsol, and then, with r²SCAN, the best at each charge that the defect held. A relaxation stops, often at its first step in the second functional, once it is predicted to gain under 4 meV more in the first or 8 meV in the second, and that gain is counted. One that runs out of steps may have up to 50 meV left. The size correction (after Kumagai and Oba) uses a static permittivity of 7.1.", "Only its likeliest places were calculated, so a lower one may have been missed.", "The remaining notes are on the crystal's structure and ground state.", "The gap in r²SCAN is typically 20 to 30% too narrow, by our tests."], "caution": "Some of these results are doubtful; see the notes after them.", "values": {"stable_charges": null, "transition_levels": null}, "structure": {"cell": {"a": 3.442, "c": 168.76}, "sites": [["Be", "3a", 0, 0, 0], ["Be", "3a", 0, 0, 0.0334], ["Be", "3a", 0, 0, 0.0668], ["Be", "3a", 0, 0, 0.1168], ["Be", "3a", 0, 0, 0.1668], ["Be", "3a", 0, 0, 0.2167], ["Be", "3a", 0, 0, 0.2667], ["Be", "3a", 0, 0, 0.3167], ["Be", "3a", 0, 0, 0.3834], ["Be", "3a", 0, 0, 0.4335], ["Be", "3a", 0, 0, 0.4834], ["Be", "3a", 0, 0, 0.5334], ["Be", "3a", 0, 0, 0.5834], ["Be", "3a", 0, 0, 0.6334], ["Be", "3a", 0, 0, 0.6834], ["Be", "3a", 0, 0, 0.7501], ["Be", "3a", 0, 0, 0.8001], ["Be", "3a", 0, 0, 0.8501], ["Be", "3a", 0, 0, 0.9001], ["Be", "3a", 0, 0, 0.95], ["S", "3a", 0, 0, 0.0125], ["S", "3a", 0, 0, 0.0459], ["S", "3a", 0, 0, 0.0793], ["S", "3a", 0, 0, 0.1293], ["S", "3a", 0, 0, 0.1793], ["S", "3a", 0, 0, 0.2292], ["S", "3a", 0, 0, 0.2792], ["S", "3a", 0, 0, 0.3292], ["S", "3a", 0, 0, 0.396], ["S", "3a", 0, 0, 0.446], ["S", "3a", 0, 0, 0.4959], ["S", "3a", 0, 0, 0.5459], ["S", "3a", 0, 0, 0.5959], ["S", "3a", 0, 0, 0.6458], ["S", "3a", 0, 0, 0.6959], ["S", "3a", 0, 0, 0.7626], ["S", "3a", 0, 0, 0.8126], ["S", "3a", 0, 0, 0.8626], ["S", "3a", 0, 0, 0.9126], ["S", "3a", 0, 0, 0.9625]], "relaxed_in": "r²SCAN", "starting_structure": "a guess, made by putting other elements into another crystal's structure, and relaxing or resizing it with learned potentials"}, "ground_state": {"method": "r²SCAN", "program": "our DFT code", "energy_above_hull_meV_per_atom": 0, "magnetic_order": "none"}, "notes_on_the_results": {"notes": ["VASP then ran HSE06 on two of the defect's structures and on the perfect cell, with the atoms held. Those are the states that were stable in r²SCAN or might become so, and the hybrid hasn't tested any other charge. The valence-band top is the perfect cell's highest level, moved by r²SCAN's step from its k-point to the true top, and the gap of 4.1 eV is HSE06's by our DFT code.", "Its levels in HSE06 aren't settled, since not every run finished soundly.", "Counting from the valence-band top, the study from r²SCAN's energies, in the same gap, has (+1/0) shallow, about 0.15 eV from the conduction-band bottom by a hydrogen-like model.", "These further numbers aren't settled. HSE06 has only a state at a charge of +1, and so no level.", "Another form of this crystal is 1 meV per atom lower, so this one may be unstable to a distortion that this supercell can't hold."]}, "run_times": {"this_property": ["Our DFT code, r²SCAN single point (40 atoms, 49 k-points): 8 s on 16 vCPUs (Intel Xeon).", "Our DFT code, HSE06 single point with band energies (40 atoms, 49 k-points, bands at 1 k-point): 2.0 min on 32 vCPUs (Intel Xeon).", "Our DFT code, r²SCAN single point with band energies (40 atoms, 100 k-points, bands at 4 k-points): 27 s on 16 vCPUs (Intel Xeon).", "Our DFT code, r²SCAN DFPT Γ-point phonons, permittivity and Born charges with their ground state (40 atoms, 49 k-points, 240-point k-mesh for the field's response in a reduced basis): 77 min on 16 vCPUs (Intel Xeon).", "pydefect, finite-size charge corrections, 9 runs: 10 to 17 s each on 4 vCPUs, summing to 2.0 min.", "Its runs, timed or not, include those on the perfect crystal, and the semilocal search for the defect's structures."]}}